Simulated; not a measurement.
{"formula": "Mn2N", "space_group": "Pbcn", "property": "Raman spectrum", "method": {"name": "harmonic modes at Γ, from force constants by displacements in r²SCAN", "program": "The DFT code, with our own scripts for the modes and their symmetries", "known_error": "In our tests on 8 metals, half of 23 measured Raman lines were met within 2.1%, but three were 13 to 15% off."}, "notes": ["Only a few kinds of bond are examined in naming a mode's motion, so it may also stretch others.", "The lines' areas aren't calculated.", "The magnetic order has less symmetry than the atoms, and the modes are averaged over its domains, so any splitting that it causes is left out.", "Scattering by magnons is left out.", "The k-points can move a metal's low modes far: in our tests a denser mesh raised one by half in one metal, and made a large imaginary one real in another.", "The remaining notes are on the crystal's structure and ground state.", "r²SCAN can give a metal moments that are too large, or that the real one lacks, and can choose the wrong order.", "r²SCAN's large moments on Mn made several metals' volumes over 5% too large in our tests."], "caution": "Some of these results are doubtful; see the notes after them.", "values": {"lines_allowed_by_symmetry": 18, "strongest_line_cm-1": null, "strongest_line_percent_of_area": null, "strongest_line_efficiency_1e-9_per_cm_per_sr": null, "total_efficiency_1e-9_per_cm_per_sr": null, "lines": [{"frequency_cm-1": 134, "symmetry": "B3g", "kinetic_energy_and_motion": "Mn 98%"}, {"frequency_cm-1": 166, "symmetry": "Ag", "kinetic_energy_and_motion": "Mn 99%"}, {"frequency_cm-1": 166, "symmetry": "B2g", "kinetic_energy_and_motion": "Mn 97%"}, {"frequency_cm-1": 170, "symmetry": "B1g", "kinetic_energy_and_motion": "Mn 99%"}, {"frequency_cm-1": 178, "symmetry": "Ag", "kinetic_energy_and_motion": "Mn 98%"}, {"frequency_cm-1": 182, "symmetry": "B3g", "kinetic_energy_and_motion": "Mn 96%"}, {"frequency_cm-1": 183, "symmetry": "B1g", "kinetic_energy_and_motion": "Mn 98%"}, {"frequency_cm-1": 200, "symmetry": "B2g", "kinetic_energy_and_motion": "Mn 99%"}, {"frequency_cm-1": 208, "symmetry": "B1g", "kinetic_energy_and_motion": "Mn 89%"}, {"frequency_cm-1": 222, "symmetry": "B3g", "kinetic_energy_and_motion": "Mn 96%"}, {"frequency_cm-1": 225, "symmetry": "Ag", "kinetic_energy_and_motion": "Mn 92%"}, {"frequency_cm-1": 332, "symmetry": "B2g", "kinetic_energy_and_motion": "Mn 95%"}, {"frequency_cm-1": 444, "symmetry": "B1g", "kinetic_energy_and_motion": "N 97%; stretches Mn–N"}, {"frequency_cm-1": 458, "symmetry": "B3g", "kinetic_energy_and_motion": "N 90%; stretches Mn–N"}, {"frequency_cm-1": 492, "symmetry": "B2g", "kinetic_energy_and_motion": "N 92%; stretches Mn–N"}, {"frequency_cm-1": 493, "symmetry": "B3g", "kinetic_energy_and_motion": "N 99%; stretches Mn–N"}, {"frequency_cm-1": 504, "symmetry": "Ag", "kinetic_energy_and_motion": "N 88%; stretches Mn–N"}, {"frequency_cm-1": 530, "symmetry": "B1g", "kinetic_energy_and_motion": "N 88%; stretches Mn–N"}], "optical_modes_by_where_symmetry_allows_them": {"Raman": "4Ag + 5B1g + 4B2g + 5B3g", "infrared": "4B1u + 3B2u + 4B3u", "neither Raman nor infrared": "4Au"}}, "structure": {"cell": {"a": 4.641, "b": 5.756, "c": 4.984}, "sites": [["Mn", "8d", 0.2473, 0.1255, 0.0874], ["N", "4c", 0, 0.3705, 0.25]], "relaxed_in": "r²SCAN", "starting_structure": "a calculated one from the Materials Project"}, "ground_state": {"method": "r²SCAN", "program": "dft", "energy_above_hull_meV_per_atom": 38, "magnetic_order": "antiferromagnetic"}, "notes_on_the_results": {"notes": ["In frozen waves, with the same functional and other k-points, the mode nearest to the one at 492 cm⁻¹ lies at 472, so that frequency is doubtful.", "In frozen waves, with the same functional and other k-points, the mode nearest to the one at 493 cm⁻¹ lies at 472, so that frequency is doubtful.", "In frozen waves, with the same functional and other k-points, the mode nearest to the one at 504 cm⁻¹ lies at 472, so that frequency is doubtful.", "In r²SCAN the crystal has no gap, so any laser would be in resonance.", "A separate calculation of its harmonic spectrum, by frozen waves, found no imaginary mode at its own wavevectors.", "The remaining notes are on the crystal's structure and ground state.", "Another structure of this formula, one built by analogy in space group P4_2/mnm, lies 33 meV per atom below the crystal.", "A non-collinear magnetic order, of which none was calculated, is likely to be lower.", "In its magnetic order, a distortion strains the crystal by up to 0.2% and shifts atoms by up to 0.04 Å, which is averaged out in the structure that is given."]}, "run_times": {"this_property": ["r²SCAN finite-difference Γ-point phonons with their ground state (24 atoms, 336 k-points, spin-polarised): 1.9 h on 16 vCPUs (AMD EPYC)."]}}